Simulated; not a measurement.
{"formula": "V5W5Cr2", "space_group": "C2/m", "property": "Bader charges", "method": {"name": "r²SCAN, with Bader's analysis of the density", "program": "our DFT code", "known_error": "In our tests on over 100 crystals, our DFT code's and VASP's mean charges of an element differed by 0.01 e in the median, and by about 0.3 e at most, in perchlorates, where our DFT code's match a calculation with all the electrons."}, "notes": ["Sites are numbered by element in the order of the structure's list, and are given only where an element's atoms differ by 0.05 e or more.", "A Bader charge is not an oxidation state: in a salt it's usually smaller, and in an alloy it also counts how the atoms share the space.", "Our own script averages the atoms' charges, and gives any maximum of the density on a bond between two like atoms of a non-metal or metalloid to those atoms.", "Electrons between the atoms, as in an electride, count as an atom's unless the density has a maximum there.", "The values leave out spin–orbit coupling.", "The remaining notes are on the crystal's structure and ground state.", "r²SCAN puts the magnetic metals Cr, Fe and Co too low in energy beside many of their compounds, so one that has been made can seem unstable, most of all where that element is among its competing phases."], "values": {"mean_charges_e": {"V": 0.68, "W": -0.71, "Cr": 0.07}, "charges_of_unlike_sites_e": {"V1": 0.76, "V2": 0.64, "V3": 0.68, "W1": -0.94, "W2": -0.53, "W3": -0.77}, "mean_basin_volumes_Å3": {"V": 10.7, "W": 18.2, "Cr": 12.2}}, "structure": {"cell": {"a": 9.146, "b": 4.273, "c": 9.202, "beta": 110.19}, "sites": [["V", "2a", 0, 0, 0], ["V", "4i", 0.1627, 0, 0.4998], ["V", "4i", 0.2546, 0, 0.2538], ["W", "2d", 0, 0.5, 0.5], ["W", "4i", 0.3314, 0, 0.9973], ["W", "4i", 0.4152, 0, 0.7469], ["Cr", "4i", 0.0808, 0, 0.7492]], "relaxed_in": "r²SCAN", "starting_structure": "a calculated one from the Alexandria database"}, "ground_state": {"method": "r²SCAN", "program": "our DFT code", "energy_above_hull_meV_per_atom": 62, "magnetic_order": "none"}, "run_times": {"this_property": ["Our DFT code, r²SCAN single point with Bader charges (12 atoms, 576 k-points): 32 s on 16 vCPUs (AMD EPYC)."]}}